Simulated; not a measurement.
{"formula": "(H3O)Br·H2O", "space_group": "P2_1/c", "property": "electric field gradients and quadrupole couplings", "method": {"name": "r²SCAN+rVV10", "program": "dft", "known_error": "In our tests on 74 crystals, 83 quadrupole couplings of various elements lay typically 10% from the measured ones, and within 25% four times in five, though small ones can be far off."}, "notes": ["The gradients are for atoms at rest. Vzz is the tensor's principal value of largest size. A coupling is the size of eQVzz/h, for the isotope's tabulated quadrupole moment Q (Stone, IAEA, INDC(NDS)-0833, 2021). A site's number counts its element's sites in the structure's order.", "Our tests had no ²H. Where water or a CH₃, NH₃ or NH₄ group turns, a measured coupling is an average, and can be far smaller.", "The remaining notes are on the crystal's structure and ground state.", "In a crystal of molecules, the gap in r²SCAN+rVV10 was typically 35 to 45% narrower than by G₀W₀ in our tests."], "values": {"sites": {"O1": {"Vzz_1e21_V_per_m2": -12.9, "asymmetry": 0.43, "isotope": "17O", "quadrupole_coupling_size_MHz": 7.97, "highest_NQR_line_MHz": 2.31}, "O2": {"Vzz_1e21_V_per_m2": -15.9, "asymmetry": 0.51, "isotope": "17O", "quadrupole_coupling_size_MHz": 9.83, "highest_NQR_line_MHz": 2.82}, "H1": {"Vzz_1e21_V_per_m2": 0.66, "asymmetry": 0.4, "isotope": "2H", "quadrupole_coupling_size_MHz": 0.045, "highest_NQR_line_MHz": 0.039}, "H2": {"Vzz_1e21_V_per_m2": 2.91, "asymmetry": 0.13, "isotope": "2H", "quadrupole_coupling_size_MHz": 0.201, "highest_NQR_line_MHz": 0.157}, "H3": {"Vzz_1e21_V_per_m2": 2.98, "asymmetry": 0.13, "isotope": "2H", "quadrupole_coupling_size_MHz": 0.206, "highest_NQR_line_MHz": 0.161}, "H4": {"Vzz_1e21_V_per_m2": 3.58, "asymmetry": 0.14, "isotope": "2H", "quadrupole_coupling_size_MHz": 0.247, "highest_NQR_line_MHz": 0.194}, "H5": {"Vzz_1e21_V_per_m2": 3.52, "asymmetry": 0.15, "isotope": "2H", "quadrupole_coupling_size_MHz": 0.243, "highest_NQR_line_MHz": 0.192}, "Br": {"Vzz_1e21_V_per_m2": 5.66, "asymmetry": 0.52, "Vzz_axis": "at 30° to the line to its nearest atom, an H", "isotope": "79Br", "quadrupole_coupling_size_MHz": 42.2, "highest_NQR_line_MHz": 22.0}}}, "structure": {"cell": {"a": 4.067, "b": 12.213, "c": 6.961, "beta": 101.17}, "sites": [["O", "4e", 0.0895, 0.1198, 0.0368], ["O", "4e", 0.1516, 0.5551, 0.1944], ["H", "4e", 0.0342, 0.5928, 0.3413], ["H", "4e", 0.0823, 0.6419, 0.5795], ["H", "4e", 0.2337, 0.185, 0.0773], ["H", "4e", 0.2365, 0.6018, 0.1006], ["H", "4e", 0.2632, 0.0162, 0.6966], ["Br", "4e", 0.4493, 0.6721, 0.8421]], "relaxed_in": "r²SCAN+rVV10", "starting_structure": "a calculated one from the Materials Project"}, "ground_state": {"method": "r²SCAN+rVV10", "program": "dft", "energy_above_hull_meV_per_atom": 3, "magnetic_order": "none"}, "notes_on_the_results": {"notes": ["By Löwdin's projections, Br's p orbital along the axis of Vzz holds 1.82 electrons, and the two across it 1.89 each on average. These counts move charge from anions to cations, so they compare only between sites with like neighbours, and to about 0.03 electron. In our tests an imbalance of under 0.2 electron followed the gradient poorly."]}, "run_times": {"this_property": ["r²SCAN+rVV10 single point with electric field gradients (32 atoms, 135 k-points): 10 s on 16 vCPUs (AMD EPYC).", "r²SCAN+rVV10 single point (32 atoms, 135 k-points): 12 s on 16 vCPUs (AMD EPYC).", "Together these used 5.9 vCPU-minutes."]}}